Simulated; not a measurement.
{"guest": "B", "face": "Nb(110)", "about": "B in place of Nb, from the face inwards. That bears on whether it gathers at the face of a growing film of Nb, or is buried in it.", "method": "Plane-wave PAW DFT in VASP 6.6.1, with its usual datasets at 450 eV. rev-vdW-DF2 made the structures, from the proposals of the learned potential PET-MAD. RPBE, BEEF-vdW and r²SCAN+rVV10 are single points on those, with all lengths scaled to each one's own lattice. The face is an ideal one, in a small cell with no other defect, and energies are electronic unless they say otherwise. The slab is Nb48, 11.6 Å thick with its lowest 16 atoms held, in a cell of 0.61 nm² by 25.1 Å. Its k-mesh is 3×3 for structures and 4×4 shifted for energies, which are extrapolated from a Gaussian smearing of 0.2 eV, and have a dipole correction. The slab's runs have no spin, and each state was tested for a magnet from one start in rev-vdW-DF2. Against rev-vdW-DF2's, lengths are +1.2% in RPBE, +0.8% in BEEF-vdW, +0.1% in r²SCAN+rVV10. The guest is counted from BH3 less 3/2 H2, in the gas, and the atom that it replaces from solid Nb.", "search": "One Nb atom was replaced in each of 3 of its planes. At each site, PET-MAD relaxed 32 starts up to 1.5 Å off the site, and DFT the lowest one or two that stayed within 2.4 Å of it and left the other atoms on theirs. Any structure in which whole planes of the film had slid was set aside, even if lower, since these values are for the unfaulted film. The guest may be lower between the atoms, on top of the face, or where a neighbour has filled the site, none of which is sought here, and nor is any barrier.", "known_errors": ["Our check against measurements, mostly quoted ones, had only lone atoms in pure metals, with no halogen and only two on a lattice site. It added the interstitials' zero-point energies. For the deepest H's energy against the enthalpy of solution in the bulk, in 14 cases (H), rev-vdW-DF2 was off by a mean 0.11 eV (24% of their mean size), and by 21% in the changes between them, which met our mark. The first figure is 42% in RPBE, 52% in BEEF-vdW and 23% in r²SCAN+rVV10. For the face's state against the deepest, beside the enthalpy of segregation, in 15 cases (C, S, Si and H), rev-vdW-DF2 was off by a mean 0.29 eV (23% of their mean size), and by 56% in the changes between them, which missed our mark. The first figure is 25% in RPBE, 25% in BEEF-vdW and 30% in r²SCAN+rVV10. Those on a lattice site were off by 0.70 eV (50%) and 0.75 eV (79%), against measurements that we had marked beforehand as weak.", "In random samples, the differences between a case's states and tops moved by a mean 0.01 eV (1% of their mean size) and at most 0.10 eV, in 174 cases, with two more k-points each way in rev-vdW-DF2. Lone atoms' formation energies then moved by a mean 0.01 eV (1% of their mean size) and at most 0.14 eV, in 171 cases. The Bader charges' grid wasn't tested.", "Our DFT code, a second code with its own datasets, differed on the energies between states and tops by a mean 0.02 eV (1% of their mean size) and at most 0.14 eV, in 122 cases, and in r²SCAN+rVV10 by a mean 0.02 eV (1% of their mean size) and at most 0.15 eV, in 122 cases. It didn't repeat the formation energies.", "On lattice sites, a larger slab moved those differences in rev-vdW-DF2 by a mean 0.11 eV (13% of their mean size) and at most 0.53 eV, in 18 cases, and the formation energies by a mean 0.09 eV (5% of their mean size) and at most 0.59 eV, in 20 cases.", "Between the atoms, a larger slab moved those differences in rev-vdW-DF2 by a mean 0.08 eV (4% of their mean size) and at most 0.37 eV, in 9 cases, and the formation energies by a mean 0.05 eV (4% of their mean size) and at most 0.20 eV, in 9 cases.", "With three times the starts, on the same potential, 1 of 119 states and 1 of 15 tops were new or over 0.05 eV lower."], "sites": [{"site_under_the_outermost_atoms_Å": 0.0, "the_guest_lies": "beside or over the vacancy, rather than in it", "formation_energy_eV": {"rev-vdW-DF2": -0.52, "RPBE": -0.33, "BEEF-vdW": -0.36, "r²SCAN+rVV10": -0.54, "range": "0.21 eV, 48% of their mean size", "signs": "agree"}, "energy_over_that_at_4.6_Å_eV": {"rev-vdW-DF2": -0.66, "RPBE": -0.82, "BEEF-vdW": -0.8, "r²SCAN+rVV10": -0.73, "range": "0.16 eV, 21% of their mean size", "signs": "agree"}, "in_rev-vdW-DF2": {"move_off_the_site_Å": 0.91, "height_over_the_clean_face's_outermost_atoms_Å": -0.56, "nearest_neighbours_Å": {"Nb": [2.36, 2.36, 2.38, 2.38, 2.42]}, "bader_charge_e": -1.14, "largest_move_of_a_film_atom_Å": 0.14, "it_and_its_neighbours_Å": "B 0.00 0.00 -0.56; Nb -2.26 -0.41 -0.02; Nb 0.37 -2.27 -0.02; Nb 1.71 -0.37 -2.17; Nb -0.92 1.49 -2.17; Nb -0.97 -1.37 -2.30"}}, {"site_under_the_outermost_atoms_Å": 2.2, "the_guest_lies": "in the site", "formation_energy_eV": {"rev-vdW-DF2": -0.04, "RPBE": 0.15, "BEEF-vdW": 0.16, "r²SCAN+rVV10": -0.07, "range": "0.23 eV, 219% of their mean size", "signs": "differ"}, "energy_over_that_at_4.6_Å_eV": {"rev-vdW-DF2": -0.19, "RPBE": -0.33, "BEEF-vdW": -0.28, "r²SCAN+rVV10": -0.26, "range": "0.14 eV, 53% of their mean size", "signs": "agree"}, "in_rev-vdW-DF2": {"move_off_the_site_Å": 0.7, "height_over_the_clean_face's_outermost_atoms_Å": -2.73, "nearest_neighbours_Å": {"Nb": [2.27, 2.29, 2.49, 2.49, 2.65, 2.68, 2.73]}, "bader_charge_e": -1.18, "largest_move_of_a_film_atom_Å": 1.19, "it_and_its_neighbours_Å": "B 0.00 0.00 -2.73; Nb 0.95 -0.67 -4.68; Nb -1.26 0.89 -1.03; Nb 2.06 1.30 -2.24; Nb -0.54 -2.38 -2.24; Nb 2.14 -1.51 -2.33; Nb -1.72 1.22 -4.38; Nb 0.78 -0.55 -0.17"}}, {"site_under_the_outermost_atoms_Å": 4.6, "the_guest_lies": "in the site", "formation_energy_eV": {"rev-vdW-DF2": 0.14, "RPBE": 0.49, "BEEF-vdW": 0.45, "r²SCAN+rVV10": 0.19, "range": "0.35 eV, 110% of their mean size", "signs": "agree"}, "in_rev-vdW-DF2": {"move_off_the_site_Å": 0.15, "height_over_the_clean_face's_outermost_atoms_Å": -4.43, "nearest_neighbours_Å": {"Nb": [2.6, 2.61, 2.75, 2.76, 2.77, 2.78, 2.88, 2.89, 3.07, 3.09]}, "bader_charge_e": -1.09, "largest_move_of_a_film_atom_Å": 0.15, "it_and_its_neighbours_Å": "B 0.00 0.00 -4.43; Nb 1.31 -0.94 -2.38; Nb -1.33 0.92 -2.39; Nb 2.59 0.89 -4.65; Nb -0.04 2.75 -4.65; Nb 0.01 -2.76 -4.65; Nb -2.62 -0.91 -4.65; Nb 1.27 -0.91 -6.85; Nb -1.30 0.90 -6.85; Nb 1.31 1.86 -2.38; Nb -1.34 -1.88 -2.37"}}], "run_times": ["rev-vdW-DF2 single points on a crystal at several volumes in VASP (1 atoms): 382 s on 16 vCPUs (AMD EPYC).", "RPBE single points on a crystal at several volumes in VASP (1 atoms): 25 s on 16 vCPUs (Intel Xeon).", "BEEF-vdW single points on a crystal at several volumes in VASP (1 atoms): 380 s on 16 vCPUs (AMD EPYC).", "r²SCAN+rVV10 single points on a crystal at several volumes in VASP (1 atoms): 96 s on 16 vCPUs (AMD EPYC).", "a search with the learned potential PET-MAD, 4 runs (48 atoms): 40 to 98 s each on 16 vCPUs (AMD EPYC, Intel Xeon).", "rev-vdW-DF2 relaxation of a slab in VASP, with the learned potential PET-MAD choosing the steps, 6 runs (48 atoms): 1,000 to 2,315 s each on 16 vCPUs (AMD EPYC).", "rev-vdW-DF2 single point on a slab in VASP, with Bader's charges by critic2, 4 runs (48 atoms): 783 to 1,199 s each on 16 vCPUs (AMD EPYC, Intel Xeon).", "RPBE, BEEF-vdW and r²SCAN+rVV10 single points on a slab in VASP, 4 runs (48 atoms): 2,803 to 4,356 s each on 16 vCPUs (AMD EPYC).", "rev-vdW-DF2 test for spin in VASP, 4 runs (48 atoms): 1,553 to 2,028 s each on 16 vCPUs (AMD EPYC, Intel Xeon).", "rev-vdW-DF2 relaxation of a molecule, and its single points in four functionals, in VASP, 2 runs (2 to 4 atoms): 132 to 462 s each on 16 vCPUs (AMD EPYC)."]}